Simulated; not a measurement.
{"material": "amorphous Sb₂₇Ge₈Se₅₇Te₈", "nominal_atomic_percent": {"Ge": 8.0, "Sb": 27.0, "Se": 57.0, "Te": 8.0}, "how_its_cells_were_made": "A learned potential (a NEP) cooled 6 melts of about 100 atoms (starting temperature 1200 K) at 0.7 K/ps, under 0.3 GPa, and another, PET-MAD, annealed them. VASP, in r²SCAN+rVV10 without spin, then relaxed each glass's atoms and volume at 0 K. The melts were cooled under a load, which was chosen to bring six trial glasses near their measured densities. So fast a quench leaves more disorder than a real glass has, and the composition may really crystallise or unmix.", "cell": "Number 5 of 6. One cell's values scatter about the glass's.", "atoms_in_the_cell": {"Ge": 8, "Sb": 26, "Se": 56, "Te": 8}, "structure": {"method": "A learned potential's quench, last relaxed in r²SCAN+rVV10 by our DFT code.", "cubic_cell_side_angstrom": 14.439, "positions_angstrom": {"Ge": [[12.08, 10.73, 5.18], [0.33, 9.09, 3.29], [3.19, 1.99, 7.02], [13.64, 5.98, 9.73], [8.66, 10.77, 11.11], [3.6, 13.37, 7.51], [12.69, 4.22, 12.65], [5.2, 4.45, 13.47]], "Sb": [[3.67, 14.23, 1.58], [10.49, 5.3, 8.1], [6.27, 6.25, 2.26], [14.26, 14.05, 11.33], [8.52, 1.33, 2.69], [11.92, 10.48, 0.97], [14.17, 8.24, 6.7], [13.64, 13.74, 7.05], [9.24, 13.04, 13.89], [2.53, 6.43, 4.82], [7.44, 13.01, 8.03], [5.36, 11.32, 2.65], [5.53, 8.22, 7.15], [12.44, 1.44, 4.19], [1.99, 2.91, 14.0], [11.63, 6.25, 0.69], [14.16, 8.72, 11.53], [7.55, 3.44, 6.13], [9.1, 12.07, 3.2], [4.35, 1.9, 10.64], [2.75, 10.27, 9.25], [1.52, 2.13, 3.46], [8.86, 2.82, 13.73], [1.71, 11.85, 13.58], [10.06, 1.44, 8.57], [2.83, 7.3, 0.94]], "Se": [[4.43, 3.38, 8.48], [11.33, 12.9, 5.8], [11.81, 9.3, 7.06], [7.39, 0.78, 0.42], [5.13, 12.88, 9.25], [12.01, 7.53, 10.33], [13.9, 5.73, 7.39], [4.48, 2.5, 0.18], [5.14, 6.42, 5.34], [11.04, 8.46, 14.0], [8.84, 3.67, 9.23], [12.89, 1.8, 6.77], [8.57, 7.44, 2.49], [8.4, 10.97, 0.96], [5.21, 8.29, 1.0], [6.04, 3.78, 11.38], [8.47, 10.72, 8.75], [0.15, 14.41, 4.0], [10.53, 5.18, 12.95], [4.42, 0.36, 5.77], [2.94, 12.27, 3.11], [7.81, 10.16, 5.2], [8.27, 8.56, 12.0], [8.78, 1.14, 6.25], [13.63, 12.03, 12.89], [2.0, 0.48, 8.47], [8.84, 7.36, 8.39], [2.24, 13.01, 11.25], [1.44, 0.35, 0.39], [3.2, 7.85, 8.23], [8.29, 0.09, 9.98], [1.75, 3.36, 5.79], [13.95, 5.82, 13.87], [2.02, 2.77, 11.42], [7.17, 5.36, 14.36], [12.63, 13.27, 9.41], [6.74, 13.39, 3.52], [13.04, 3.76, 10.35], [6.79, 6.39, 8.98], [2.38, 9.41, 12.76], [4.92, 12.6, 14.39], [10.69, 11.42, 12.05], [3.01, 5.18, 2.56], [2.66, 8.85, 3.71], [14.35, 11.02, 4.63], [0.17, 10.0, 9.27], [2.46, 11.42, 6.88], [13.76, 3.4, 3.02], [14.41, 9.49, 1.0], [11.01, 9.64, 3.34], [12.82, 2.14, 13.78], [3.28, 5.77, 13.22], [9.99, 3.24, 1.57], [7.02, 12.24, 11.98], [1.16, 6.66, 10.81], [5.47, 10.57, 5.39]], "Te": [[5.94, 8.11, 11.22], [10.94, 1.06, 12.4], [4.88, 10.64, 12.25], [11.0, 13.73, 1.64], [8.6, 7.58, 5.06], [13.61, 6.97, 4.1], [6.33, 2.98, 3.63], [9.98, 4.72, 5.29]]}}, "density": {"method": "The volume that VASP's r²SCAN+rVV10 gave after the learned potential's quench.", "known_error": "It was about 4% under the measured density in 32 chalcogenide glasses and films.", "g_per_cm3": 5.07}, "thermal_conductivity": {"method": "Calculated by the harmonic theory of Allen and Feldman, in r²SCAN+rVV10 without spin, by our plane-wave PAW DFT code. That relaxed the cell's atoms again at its volume, to 0.003 eV/Å, and found its force constants by perturbation theory, at 300 eV and Γ. They were interpolated to 4×4×4 wavevectors. The long-ranged forces of the Born charges are left out in this cell, where the filled and empty levels at that k-point, which may be a defect's, lie within 0.5 eV, and the levels there are smeared by 0.05 eV. A mode's diffusivity sums its couplings to the others by the heat flux, and we gave that sum's delta function a Gaussian's standard deviation of 0.34 meV, which is four spacings of the lower half of the modes. The modes have Bose–Einstein statistics, and the structure is frozen at every temperature. Anharmonicity, the long free paths of sound waves, any electrons' heat and a film's interfaces are left out.", "known_error": "It usually reads low, and it failed its check on changes. For about 35 chalcogenide glasses and films at room temperature, it gave a median of about 0.75 of the measured value, and 0.6 to 1.15 for eight in ten. Most bulk selenides read about 0.7, as did Ge₂Sb₂Te₅, the best-measured film, while one laboratory's films and two Te-rich glasses mostly read high. It followed the changes among bulk Ge–Ga–Se glasses, but among like tellurides it did worse than assuming none. Other temperatures are unchecked, and many such glasses soften or crystallise below 600 K.", "cautions": ["Some of these results are doubtful; see the notes after them."], "at_300_k_w_per_m_k": 0.158, "along_x_y_and_z_at_300_k_w_per_m_k": [0.136, 0.163, 0.175], "by_temperature_w_per_m_k": {"100 K": 0.144, "150 K": 0.152, "200 K": 0.155, "250 K": 0.157, "300 K": 0.158, "400 K": 0.159, "500 K": 0.159, "600 K": 0.16}, "notes_on_the_results": {"cautions": ["In this cell, some interpolated modes away from Γ are imaginary, and are left out."]}}, "run_times": ["r²SCAN+rVV10 relaxation, perturbation theory and Allen–Feldman sums in our DFT code (98 atoms): 937 s on 16 vCPUs (AMD EPYC)."]}